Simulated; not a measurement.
{"formula": "HfTiPd", "space_group": "P4/nmm", "property": "optical response and colour of a metal", "method": {"name": "r²SCAN", "program": "dft", "known_error": "In our tests on 21 metals, its reflectance near 633 nm missed the measured one by 4 percentage points in the median, but by 19 to 28 in copper, TiN and AuAl₂, and in an earlier test by 38 in VN."}, "notes": ["The spectrum is that of independent particles, without local fields or spin–orbit coupling. The free electrons' damping isn't calculated, but taken as 0.1 eV. The transitions between bands are smeared by 0.1 eV, and their lifetimes, which would smooth peaks and dips, are left out.", "A reflectance is a flat surface's at normal incidence, and the colour is that of its mirror reflection in daylight. They and ε are means over polarisations. The film is free-standing and has that mean ε, and the sunlight is AM1.5G. The sphere is far smaller than the wavelength, and a value for a range is a mean over photon energy.", "The lowest plasmon is taken as the first energy at which ε₁ rises through zero with an ε₂ under 2, or under 5 if that zero is sharp. The strongest peak of energy loss can lie far higher. Over 8 eV ε₁ often grazes zero, so the plasmon can be many eV wide, and another zero could have counted. Its energy hasn't been tested against measurement."], "structure": {"origin_choice": 2, "cell": {"a": 3.182, "c": 10.43}, "sites": [["Hf", "2c", 0.25, 0.25, 0.0989], ["Ti", "2c", 0.25, 0.25, 0.4203], ["Pd", "2c", 0.25, 0.25, 0.7282]], "relaxed_in": "r²SCAN", "starting_structure": "a calculated one from the Open Quantum Materials Database"}, "values": {"unscreened_plasma_energy_of_free_electrons_eV": 4.28, "least_unscreened_plasma_energy_over_polarisations_eV": 3.5, "polarisation_of_plasmon_and_onset": "across c", "lowest_plasmon_eV": 13.53, "interband_onset_eV": null, "reflectance_percent": {"450 nm": 52, "550 nm": 57, "633 nm": 65, "650 nm": 65}, "permittivity_at_633_nm": {"ε1": -11, "ε2": 25}, "interband_ε2": {"0.5 eV": 30, "0.75 eV": 40, "1 eV": 39, "1.25 eV": 33, "1.5 eV": 35, "2 eV": 23, "3 eV": 14, "5 eV": 9.6}, "plasmonic_quality_−ε1/ε2_at_633_nm": 0.42, "colour_CIELAB": {"L*": 81, "a*": 4, "b*": 7, "C*": 8}, "sunlight_absorbed_by_an_opaque_piece_percent": 40, "daylight_through_a_10_nm_film_percent": 24, "width_of_hyperbolic_range_eV": 0.0, "absorption_of_a_small_sphere_in_water_um2_per_um3": {"400 to 700 nm": 15, "700 to 1350 nm": 4.0}, "mean_interband_ε2_from_800_to_2500_nm": 36}, "ground_state": {"method": "r²SCAN", "program": "dft", "energy_above_hull_meV_per_atom": 13, "magnetic_order": "none"}, "notes_on_the_results": {"notes": ["The free electrons' plasma energy is 4.28 eV (4.6 across c and 3.5 along c). The plasmon is given for light polarised across c, where the crystal conducts best. That polarisation's ε₁ first rises through zero at 0.64 eV, but with an ε₂ of 32 that is too damped to count as a plasmon. The lowest zero that is sharp, or has little loss, is the plasmon at 13.53 eV.", "Up to 8 eV, the mean ε₂ of the transitions between bands has a local peak of 41 at 0.9 eV. For light polarised across c, the ε₂ of the transitions between bands is already over 1 at 0.3 eV, the lowest energy that is looked at, so no onset is given. A clear window, in which it stays under 1 just above the plasmon, is looked for only where the plasmon lies under 5 eV.", "At 633 nm, by axis, ε is −16 + 28i across c and −0.25 + 20i along c. Depending on the polarisation, it reflects 71% across c and 54% along c, a contrast of 17 points.", "The absorption of a small sphere of it in water has no strong, clear peak between 0.5 and 5 eV, but rises to 55 μm² per μm³ by 5 eV. The sphere's plasmon needs ε₁ near −3.5 and a small ε₂.", "From 0.65 eV to 1.50 eV, ε₁ is negative for one polarisation and positive for another, and that is the widest of several such stretches. But to count as hyperbolic it has to be larger in size than ε₂ in both, and no such range is 0.05 eV wide. Within that stretch it comes nearest at 1.28 eV, where ε is 10 + 37i across c and −7.3 + 27i along c."]}, "run_times": {"this_property": ["r²SCAN single point with independent-particle optics (6 atoms, 588 k-points, 147-point k-mesh for the optics, 120 bands, k·p interpolation between the k-points): 58 s on 4 vCPUs (AMD EPYC)."]}}